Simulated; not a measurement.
{"property": "core-level binding energies and their shifts (XPS)", "surface": "AlN(10-10), with one NH₂ on each top Al and one H on each top N", "species": "What this step leaves on the surface.", "step": "First ligand exchange, on AlN(10-10), with one NH₂ on each top Al and one H on each top N: SiH₂Cl₂ binds at N–H and loses Cl as HCl", "equation": "N–H* + SiH₂Cl₂ → N–SiH₂Cl* + HCl", "notation": "A star marks what is bound to the surface.", "molecules": ["SiH₂Cl₂, dichlorosilane (DCS)", "HCl, hydrogen chloride"], "structure_from": "r²SCAN+rVV10 in our DFT code relaxed it, after a search with a learned potential. In that functional the step's energy is -0.17 eV, where a negative one is downhill. That doesn't show that the step occurs, and the product may have lower forms.", "series": ["Core levels after a step on several surfaces: SiH₂Cl₂ binds at X–H and loses Cl as HCl, changing the surface", "Core levels after a step on AlN(10-10), with one NH₂ on each top Al and one H on each top N: SiH₂L₂ binds at N–H and loses L as HL, changing the ligand L", "Core levels after a step on AlN(10-10), with one NH₂ on each top Al and one H on each top N: a precursor of Si binds at N–H and loses Cl as HCl, changing the rest of the precursor"], "slab": "The slab was cut from the bulk crystal, with 4 bilayers and the same ending on its back. That and the lowest 2 bilayers are held. The best arrangements from annealing with the learned potential PET-MAD-S were at most 0.01 eV lower in DFT. Here its cell has 48 Al, 60 N, 37 H, Si and Cl in all, on 0.93 nm², which makes 1.08 of the added species per nm².", "definition": "A binding energy is the energy that takes one electron out of that atom's core shell, with the other electrons relaxed and the nuclei held, as in the main line of an X-ray photoelectron spectrum (XPS). It counts from the clean face's vacuum level, with the substrate's own lines held where they are on the clean face, as spectra are aligned in practice. A measured spectrum counts from the sample's Fermi level, and so lies several eV lower, so it's the distances between the lines here, the substrate's included, that compare with one. A shift is this line less the other, so that a positive one is a higher binding energy. Its initial-state part is the change in the depth of the shell's Kohn–Sham level without a hole, and its final-state part is the rest, which is negative where the hole is better screened. Satellites, multiplets and vibrations are left out.", "method": "Plane-wave PAW DFT in VASP 6.6.1, in r²SCAN, HSE06 and PBEsol, all on that one structure, with a cutoff of 450 eV, real-space projectors, Gaussian smearing of 0.05 eV, the Γ point, and the Coulomb kernel cut off across the vacuum. The PAW files are Al_GW, N_GW, H, Si_GW and Cl_GW. Each energy is the difference of two self-consistent total energies, with and without the hole (ΔSCF). The hole is spherical and has no spin, and the rest of the core is frozen. The runs have no spin. The electron leaves the slab. Our own classical correction turns the thin slab, with a hole in every cell, into a thick solid with one hole. It treats the hole as a charge in a layered dielectric (after Komsa and Pasquarello, Phys. Rev. Lett. 110, 095505, 2013), whose permittivity is the slab's own answer to a field in r²SCAN. With a hole the bands' fillings are held, with few or no empty bands, so VASP's warnings of too few bands and of their order are expected. The energy is minimised until a step gains under 3 meV, or for at most 16 steps (twice, if those still gain over 30), in PBEsol from the ground state's orbitals, and then in each other functional from the last one's. That aims at the state which grows out of the ground state, though where the hole pulls an empty level down, electrons can drift into it. Charges are Bader's, from critic2, and count the hole's own. They're only a rough guide to a shift, since a hole makes its atom's basin swell, and the border between two atoms of one element moves easily. So a species' gain of Bader electrons overstates what the hole draws from the slab, most of all where its atom is bonded to the surface. A bond here is a distance within about 0.4 Å of the sum of two covalent radii. For H that is 0.3 Å, so a line's fragment may be named without an H that bridges to the surface.", "scale": "The calculation gives only differences, so each functional is made to match one measured line of each element, which no shift depends on: Si 2p3/2 at 107.1 eV in SiH4 gas (our estimate from the 107.3 eV that Ozaki et al., 2016 give for Si 2p, which we take for the doublet's centre); Cl 2p3/2 at 207.39 eV in HCl gas (as given by Beach, 1985); N 1s at 405.52 eV in NH3 gas (as given by Jana and Herbert, 2023); Al 2p3/2 at 72.7 eV from the Fermi level in aluminium (as given by Preobrajenski et al., 2021), with HSE06 made to match r²SCAN on AlCl3 gas instead. ", "known_errors": "Our lab check was on OH, water and small molecules on oxides, half of them on TiO₂. r²SCAN missed 14 measured shifts between two lines of one element in one sample by 0.30 eV on average, or 11% of their mean size (HSE06 by 0.31 eV and PBEsol by 0.29 eV), and by 1.1 at most, and had the right sign in 14 of the 14 of 0.2 eV or more. It missed 4 distances between lines of unlike elements by 0.34 eV on average, or 0.16% (HSE06 by 0.26 eV and PBEsol by 0.53 eV), and by 0.5 at most. That met our own marks. It had no case like this one, with such a species on this sort of substrate, so these values' errors may be larger. The scale of Al is set in a metallic crystal, and carries over to other materials less well. On such scales r²SCAN's binding energies of gases were off from measurements by -0.1 to +0.1 eV for Sn, -1.2 to -0.3 eV for Ti, -1.1 to -0.3 eV for Cr, +0.3 to +0.4 eV for Fe and +0.2 to +0.9 eV for Co (at most 0.3%), and no other element was tested. A distance between such a line and another element's has that error too, and shifts between like compounds should be surer. On the molecules by which we chose the PAW files, r²SCAN's shifts differed on average from those of all-electron PySCF, whose whole core relaxes, by 0.18 eV for Si (7%; 6 molecules; 0.11 eV in the final-state part alone), 0.09 eV for Cl (3%; 7 molecules; 0.03 eV in the final-state part alone), 0.04 eV for N (1%; 8 molecules; 0.02 eV in the final-state part alone) and 0.15 eV for Al (6%; 6 molecules; 0.09 eV in the final-state part alone). In tests on a few insulators and semiconductors, a line moved by 0.03 eV on average and 0.16 at most with the holes twice as far apart, at the same coverage (21 holes, in PBEsol); by 0.03 eV on average and 0.10 at most with a thicker slab (9 holes, in PBEsol); by 0.01 eV on average and 0.08 at most with a finer k-mesh (15 holes, in PBEsol); by 0.03 eV on average and 0.13 at most with a cutoff of 600 eV and exact projectors (9 holes, in r²SCAN). Between our thin slabs of one compound, the distance of the substrate's own lines from each other varies by up to about 0.4 eV (0.7 in SrTiO₃). No shift of a surface species from a free molecule was checked against measurements, and such a one also has the error of the face's vacuum level. The lines are for this coverage, and include the field of the species in the other cells. In three PBEsol tests outside metals, a quarter of the coverage moved a line by 0.14 to 0.37 eV, or 14 to 27% of the species' change to the vacuum level. A line also depends on its structure: bonds 0.02 Å shorter moved one molecule's Hf 4f by 0.22 eV.", "substrate": {"about": "Its own lines are of a hole on one atom near the clean slab's middle, which is only 6 Å under its outermost atoms, moved by their initial-state shifts to the mean of that element's atoms there.", "binding_energy_eV": {"Al 2p3/2": {"r²SCAN": 77.44, "HSE06": 77.36, "PBEsol": 77.21}, "N 1s": {"r²SCAN": 400.87, "HSE06": 400.94, "PBEsol": 400.94}}, "electronic_permittivity_in_the_slab's_middle_in_r²SCAN": 4.1, "change_of_the_vacuum_level_from_the_clean_face's_in_r²SCAN_eV": 1.25}, "lines": [{"line": "Si 2p3/2", "atom": "Si1", "which_is": "Si in ClH2Si, bonded to 2 H and Cl, and to 2 N of the surface", "atoms_like_it_with_itself": 1, "bond_lengths_ang": {"H": [1.48, 1.49], "Cl": [2.42], "surface N": [1.7, 2.0]}, "height_over_the_clean_face's_outermost_heavy_atom_ang": 0.9, "binding_energy_eV": {"r²SCAN": 105.13, "HSE06": 105.19, "PBEsol": 104.99}, "shifts": [{"from": "free SiH2Cl2's Si bonded to 2 H and 2 Cl", "eV": {"r²SCAN": -3.72, "HSE06": -3.7, "PBEsol": -3.74}, "initial-state_part_in_r²SCAN_eV": -2.35, "final-state_part_in_r²SCAN_eV": -1.37}], "in_r²SCAN": {"bader_charge_without_and_with_the_hole_e": [2.82, 2.24], "species'_gain_of_bader_electrons_with_the_hole": 0.54, "correction_for_the_hole's_images_already_included_eV": 4.04}}, {"line": "Cl 2p3/2", "atom": "Cl2", "which_is": "Cl in ClH2Si, bonded to Si", "atoms_like_it_with_itself": 1, "bond_lengths_ang": {"Si": [2.42]}, "hydrogen_bonds": ["accepted from N, 2.59 Å from the H", "accepted from N, 2.60 Å from the H", "accepted from N, 2.54 Å from the H"], "height_over_the_clean_face's_outermost_heavy_atom_ang": 1.7, "binding_energy_eV": {"r²SCAN": 201.69, "HSE06": 201.65, "PBEsol": 201.76}, "shifts": [{"from": "free SiH2Cl2's Cl bonded to Si", "eV": {"r²SCAN": -4.76, "HSE06": -4.79, "PBEsol": -4.7}, "initial-state_part_in_r²SCAN_eV": -3.15, "final-state_part_in_r²SCAN_eV": -1.61}], "in_r²SCAN": {"bader_charge_without_and_with_the_hole_e": [-0.79, 0.0], "species'_gain_of_bader_electrons_with_the_hole": 0.18, "correction_for_the_hole's_images_already_included_eV": 4.16}}, {"line": "N 1s", "atom": "N3", "which_is": "surface N bonded to 2 H and Al, and to Si of the species", "atoms_like_it_with_itself": 1, "bond_lengths_ang": {"H": [1.02, 1.02], "Al": [1.93], "species Si": [2.0]}, "height_over_the_clean_face's_outermost_heavy_atom_ang": 0.1, "binding_energy_eV": {"r²SCAN": 403.32, "HSE06": 403.35, "PBEsol": 403.24}, "shifts": [{"from": "the substrate's own line", "eV": {"r²SCAN": 2.46, "HSE06": 2.41, "PBEsol": 2.3}, "initial-state_part_in_r²SCAN_eV": 1.39, "final-state_part_in_r²SCAN_eV": 1.07}], "in_r²SCAN": {"bader_charge_without_and_with_the_hole_e": [-1.65, -1.43], "correction_for_the_hole's_images_already_included_eV": 3.9}}, {"line": "N 1s", "atom": "N4", "which_is": "surface N bonded to H and Al, and to Si of the species", "atoms_like_it_with_itself": 1, "bond_lengths_ang": {"H": [1.02], "Al": [1.81], "species Si": [1.7]}, "height_over_the_clean_face's_outermost_heavy_atom_ang": 0.0, "binding_energy_eV": {"r²SCAN": 400.94, "HSE06": 400.96, "PBEsol": 400.99}, "shifts": [{"from": "the substrate's own line", "eV": {"r²SCAN": 0.07, "HSE06": 0.02, "PBEsol": 0.05}, "initial-state_part_in_r²SCAN_eV": -0.58, "final-state_part_in_r²SCAN_eV": 0.65}], "in_r²SCAN": {"bader_charge_without_and_with_the_hole_e": [-1.97, -1.55], "correction_for_the_hole's_images_already_included_eV": 3.9}}], "agreement_of_the_functionals": {"shifts_whose_sign_they_agree_on": 3, "shifts_whose_sign_they_disagree_on": 0, "other_shifts_within_0.1_eV_of_zero_in_one_or_more": 1, "their_mean_span": "0.09 eV, or 3% of the shifts' mean size"}, "clean_face's_top_atoms'_binding_energies_in_r²SCAN_eV": ["N bonded to 2 H and Al, 0.0 Å deep: 401.86", "N bonded to H and 3 Al, 1.8 Å deep: 401.85", "N bonded to 4 Al, 2.7 Å deep: 400.91"], "structure": {"about": "In Å, with z along the outward normal. The atoms with lines are numbered, and the rest of the species and the slab's nearest atoms follow.", "cell_ang": [[10.556, 0.0, 0.0], [-4.685, 8.773, 0.0], [0.0, 0.0, 26.0]], "atoms": ["Si1 0.00 0.00 0.00", "Cl2 2.28 -0.25 0.77", "N3 -1.84 0.00 -0.79", "N4 0.46 1.38 -0.89", "H -0.48 0.14 1.39", "H 0.18 -1.40 -0.46", "H -2.30 0.76 -0.29", "H -2.36 -0.84 -0.50", "H 1.20 1.86 -0.38", "H -0.79 -2.13 -1.77", "Al 0.54 1.80 -2.65", "Al -2.14 0.35 -2.66", "H 1.94 -0.65 -1.76", "H 3.11 -2.45 -0.18", "H 3.21 1.83 -0.47", "N -0.70 -2.39 -2.76", "H -0.45 3.79 -1.82", "H -3.94 4.67 -0.20", "N -0.31 3.48 -2.79", "H -4.57 -0.95 -0.16", "N -0.52 0.54 -3.58", "N 2.06 -0.94 -2.74", "H -3.24 2.43 -1.83", "N -3.04 2.00 -2.75", "Al 0.39 -1.10 -3.59", "N -4.59 -1.65 -0.89", "N -3.24 -0.90 -3.55", "N 2.20 2.00 -3.55", "N 3.44 2.74 -0.87", "N -4.27 4.07 -0.94"]}, "run_times": ["the ground state of a slab in VASP, in PBEsol and then r²SCAN and then HSE06, with its answer to a field (147 atoms): 677 s on 16 vCPUs (AMD EPYC).", "a core hole of a slab in VASP, in PBEsol and then r²SCAN and then HSE06, 4 runs (147 atoms): 284 to 503 s each on 16 vCPUs (AMD EPYC)."]}